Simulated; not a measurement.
{"subject": "Segregation of F as an interstitial to the coincidence interface of B20 CoSi(001) with O-terminated α-quartz SiO2(0001)", "series": ["Guests as interstitials at the coincidence interface of B20 CoSi(001) with O-terminated α-quartz SiO2(0001), in which the guest changes", "F as an interstitial at the interfaces of CoSi (B20), in which the other material or the faces that meet changes"], "method": "Plane-wave PAW r²SCAN, at a cutoff of 570 eV, with no spin–orbit coupling, zero-point energy or entropy. The periodic cell has 281 sites and one guest for every 1.54 nm² of the interface, 8.8 Å from its images. Its size is fixed, and its second interface, whose atoms are held, is 11.4 Å away across the CoSi. The learned potential PET-MAD proposed forms at the interface from 66 starts. r²SCAN relaxed 6 of those forms, mostly the likeliest to be lowest. The perfect crystal, in a cell of 128 sites, was searched likewise. Throughout, the perfect crystal included, the guest is an added atom. It may prefer another sort of site, which isn't compared here. A guest beside a vacancy wasn't tried, and a large one may lie lower there. Nor was it tried on the sites of the SiO2 or inside that, where it may lie lower. Relaxations ran to 0.015 eV/Å, looser than the program's default, on 3 k-points with a Gaussian smearing of 0.25 eV. Each energy is a single point on 18 k-points, at a smearing of 0.15 eV, with a search for lower electronic states, extrapolated to no smearing. In those the program solves a few k-points and interpolates to the rest, which isn't its default, and the search's trials take a coarser mesh. The other cells' meshes are about as dense. The other methods are such single points on r²SCAN's lowest structures, scaled to their own volume of CoSi: PBEsol (510 eV, lengths × 1.0007) and RPBE (510 eV, lengths × 1.0174). Neighbours are an element's atoms up to 1.25 times as far as its nearest. A segregation energy is a form's energy less that of the guest's lowest form in the perfect crystal, so a negative one means that the interface binds it. Whether the guest would dissolve or precipitate isn't tested.", "known_errors": "In our tests on 6 cases at interfaces, twice the area moved the lowest segregation energy by 0.04 eV on average (8% of the mean size, and at most 0.11 eV), and the change in the work of separation by 0.07 eV on average (8% of the mean size, and at most 0.18 eV). Harder searches on other potentials found a form over 0.05 eV lower, in the bulk or at the interface, in none of 20 random cases, and on the faces in 4 of 20. None of those tests had a compound wire or SiO2. An added guest in a conducting compound has many forms. ", "lab_check": "Too few measurements could be compared to pass or fail our segregation energies at interfaces. Against the only one, a loosely measured enthalpy at Al's interface with Al₂O₃, r²SCAN bound the guest too weakly, by 57% of the measured size.", "clean_interface": {"method": "r²SCAN", "surface_cells_of_wire_and_partner": [8, 7], "angle_between_their_shortest_lattice_vectors_deg": 0.0, "wire_strain_percent": 0, "partner_principal_strains_percent": [2.9, 1.8], "wire_thickness_A": 11.4, "partner_thickness_A": 11.0, "wire_atoms_in_a_full_layer": 32, "wire_atoms_added_at_the_interface": 2, "wires_outer_layers": [{"atoms": 34, "spacing_from_the_partners_first_layer_A": 1.99}], "pairs_across_the_interface": {"Co-O": {"shortest_A": 1.89, "within_2.3_A": {"pairs_per_nm2": 2.6, "mean_A": 2.13}}, "Co-Si": {"shortest_A": 3.05}, "Si-O": {"shortest_A": 1.63, "within_2.12_A": {"pairs_per_nm2": 9.1, "mean_A": 1.69}}, "Si-Si": {"shortest_A": 2.9}}, "work_of_separation_J_m2": 4.88, "parted_face": "The faces keep the interface's own arrangement or number of atoms, so they aren't both perfect.", "work_of_adhesion_against_a_perfect_face_J_m2": 4.32, "work_of_parting_one_layer_within_the_wire_J_m2": 3.19, "bonds_that_the_partners_bare_face_formed_A": {"O-O": [1.45, 1.45, 1.46, 1.61]}, "partner": "Every layer of it has distorted, by 0.24 to 0.76 Å.", "doubts": ["Some of these results are doubtful; see the notes after them."], "found_by": "learned potentials' searches over translations and the number of the wire's formula units, with the lowest forms relaxed in r²SCAN. The orientation and termination were chosen, and the interface was kept sharp.", "antisites": "The clean interface already has Si on a site of the crystal's Co (0.2 Å from the plane) and Co on a site of the crystal's Si (1.7 Å from the plane). Sites here are named by their atoms in the clean cell. So a guest or vacancy in such an atom's place is really on the other sublattice, and its binding includes that antisite's removal, while the other element in its place restores the crystal's order.", "notes_on_the_results": {"doubts": ["It has an electronic state 2.21 eV a cell below the one in which it was relaxed."]}}, "doubts": ["Some of these results are doubtful; see the notes after them."], "in_the_perfect_crystal": [{"form": "interstitial", "r²SCAN": {"nearest_site_of_the_clean_cell_A": 1.19, "guest_to_neighbours_A": {"Si": [1.71, 2.02], "Co": [1.89, 1.96]}, "guest_Voronoi_volume_A3": 8.9, "largest_move_of_the_host_A": 0.53, "guest_Bader_charge_e": -0.97, "guest_Hirshfeld_moment_muB": 0.06}, "PBEsol": {"guest_Hirshfeld_moment_muB": 0.03}, "RPBE": {"guest_Hirshfeld_moment_muB": 0.04}}], "at_the_interface": [{"form": "interstitial, 0.6 Å from the plane, towards the SiO2", "such_places_per_nm2": 0.65, "r²SCAN": {"nearest_site_of_the_clean_cell_A": 2.08, "guest_to_neighbours_A": {"Si": [1.63]}, "guest_Voronoi_volume_A3": 16.1, "largest_move_of_the_host_A": 0.62, "guest_Bader_charge_e": -0.89, "guest_Hirshfeld_moment_muB": 0.01, "segregation_energy_eV": -6.18}, "PBEsol": {"guest_Hirshfeld_moment_muB": 0.0}, "RPBE": {"guest_Hirshfeld_moment_muB": 0.0}}, {"form": "interstitial, 1.2 Å from the plane, towards the SiO2", "such_places_per_nm2": 0.65, "r²SCAN": {"nearest_site_of_the_clean_cell_A": 1.89, "guest_to_neighbours_A": {"Si": [1.64]}, "guest_Voronoi_volume_A3": 12.9, "largest_move_of_the_host_A": 0.96, "guest_Bader_charge_e": -0.91, "guest_Hirshfeld_moment_muB": 0.01, "segregation_energy_eV": -6.18}}, {"form": "interstitial, 0.2 Å from the plane", "such_places_per_nm2": 0.65, "r²SCAN": {"nearest_site_of_the_clean_cell_A": 1.61, "guest_to_neighbours_A": {"Si": [1.64]}, "guest_Voronoi_volume_A3": 16.3, "largest_move_of_the_host_A": 1.53, "guest_Bader_charge_e": -0.91, "guest_Hirshfeld_moment_muB": 0.0, "segregation_energy_eV": -6.06}}, {"form": "interstitial, 0.7 Å from the plane, towards the SiO2", "such_places_per_nm2": 0.65, "r²SCAN": {"nearest_site_of_the_clean_cell_A": 2.2, "guest_to_neighbours_A": {"Si": [1.64]}, "guest_Voronoi_volume_A3": 14.1, "largest_move_of_the_host_A": 0.91, "guest_Bader_charge_e": -0.89, "guest_Hirshfeld_moment_muB": 0.02, "segregation_energy_eV": -5.98}}, {"form": "interstitial, 0.5 Å from the plane, towards the SiO2", "such_places_per_nm2": 0.65, "r²SCAN": {"nearest_site_of_the_clean_cell_A": 1.93, "guest_to_neighbours_A": {"Si": [1.66]}, "guest_Voronoi_volume_A3": 16.3, "largest_move_of_the_host_A": 0.32, "guest_Bader_charge_e": -0.89, "guest_Hirshfeld_moment_muB": 0.0, "segregation_energy_eV": -5.92}}, {"form": "interstitial, 0.5 Å from the plane, towards the SiO2", "such_places_per_nm2": 0.65, "r²SCAN": {"nearest_site_of_the_clean_cell_A": 1.55, "guest_to_neighbours_A": {"Si": [1.68], "Co": [2.1]}, "guest_Voronoi_volume_A3": 15.3, "largest_move_of_the_host_A": 0.49, "guest_Bader_charge_e": -0.87, "guest_Hirshfeld_moment_muB": 0.01, "segregation_energy_eV": -5.79}}], "lowest_form": {"segregation_energy_eV": {"r²SCAN": -6.18, "PBEsol": -6.04, "RPBE": -5.72}, "agreement": "The methods agree on the sign. In r²SCAN, PBEsol and RPBE the interface binds the guest. They span 0.46 eV, or 7% of the largest."}, "cohesion": {"method": "The cell is parted between its two materials by 13 Å of vacuum, with a dipole correction, and relaxed. The change in the work of separation is the guest's energy on the faces less that in its lowest form at the interface (Rice and Wang's measure), so a positive one strengthens it and a negative one embrittles it. This is ideal brittle parting, with no plasticity, and it matters only as far as the guest gathers there. r²SCAN relaxed 4 of the potential's forms on the faces. The two materials stay joined at the cell's second interface.", "lab_check": "This sort missed its lab check, of the sign of a guest's effect on adhesion. With the guest in the lowest form that counted on either face, r²SCAN (in some cases r²SCAN+rVV10) had the right sign in 12 of 13 cases where it lowers a measured adhesion, and in 6 of 11 where it raises one (3 of 11 before we found values on oxides' faces unsound, and stopped counting them). With the guest kept on the wire's face those were 9 of 13 and 9 of 11. Most of the measurements are loose, and a bare face can be far more reactive than a real one.", "doubts": ["The bare oxygen-rich face is far more reactive than a real one, and the lowest way of pairing its oxygens wasn't searched for.", "Some of these results are doubtful; see the notes after them."], "with_the_guest_on_the_face_of_the_wire": {"form": "added, 1.3 Å beyond the outermost plane of the face of CoSi", "r²SCAN": {"guest_to_neighbours_A": {"Si": [1.59]}, "largest_move_of_the_host_A": 0.28, "guest_Bader_charge_e": -0.88, "guest_Hirshfeld_moment_muB": 0.0, "change_in_work_function_eV": -0.01, "segregation_energy_eV": -7.18}, "PBEsol": {"guest_Hirshfeld_moment_muB": 0.0}, "RPBE": {"guest_Hirshfeld_moment_muB": 0.0}, "change_in_work_of_separation_eV_per_guest": {"r²SCAN": -1.0, "PBEsol": -1.25, "RPBE": -1.32}, "at_this_coverage": {"r²SCAN": {"J_m2": -0.1, "percent_of_the_clean_work": -2.1}}, "agreement": "The methods agree on the sign. In r²SCAN, PBEsol and RPBE it lowers the work of this parting, which may not be the easiest. They span 0.32 eV, or 24% of the largest."}, "with_the_guest_on_the_face_of_the_other_material": "No value is given. That parting may be the easier one.", "notes_on_the_results": {"doubts": ["In r²SCAN, PBEsol and RPBE, on the faces, the cell without the guest is magnetic, and the guest can change its moments.", "The clean CoSi parts more easily within itself, so this isn't where the joint would break, and its own atoms may also gain by staying on the other face.", "So its faces are metastable, and the value of a guest that disturbs them is unsure by up to about 1.7 eV."]}}, "structure": {"about": "The lowest form at the interface, relaxed in r²SCAN, in Å, from the guest outwards. The interface is normal to z.", "cell": [[8.764, 0.0, 0.0], [-4.382, 17.529, 0.0], [0.449, 0.479, 22.386]], "atoms": "F 0.00 0.00 0.00; Si 0.12 0.18 -1.62; O 1.69 1.85 0.31; Si 2.11 0.64 1.32; O 1.11 -0.07 2.37; O 2.70 -0.53 0.33; O -1.43 -0.72 2.28; Co -2.09 -0.14 -2.03; O -1.86 -2.51 0.38; Co 2.26 -0.95 -2.01; Co -0.23 -2.01 -2.48; Si 1.84 2.28 -1.29; O -2.31 2.26 0.09; Si -0.11 -0.73 3.18; Si -2.53 -1.62 1.55; Co -0.20 2.38 -2.44; Si -2.15 -2.41 -1.24; O 1.18 -3.35 0.23; Si 1.40 -3.08 -1.38; O -3.60 -0.61 0.87; Si -2.58 2.44 -1.55; Si 1.07 -0.74 -3.90; O 3.26 1.32 2.22; Si 4.17 -0.69 -0.42; Co 2.03 1.37 -3.51; O 0.16 -2.25 3.71; Si -2.71 3.13 1.40; O -0.45 0.16 4.47; O -3.04 2.16 2.64; O -0.32 2.73 3.73; Co -2.40 1.51 -3.75; Si -0.22 1.47 -4.50; O -1.49 4.11 1.85; Co -1.14 -0.74 -4.67; Si 1.96 -4.26 1.32; O -3.25 -2.60 2.61; O 3.03 -3.34 2.10; Co 1.14 4.60 -1.54; Si -1.02 -4.30 -2.32; Si -3.27 -0.75 -3.84; Co -4.52 0.54 -2.30; Co 1.95 -2.85 -3.77; Si -1.13 4.49 -2.27; Si -0.37 4.16 3.02; O 1.10 4.46 2.40; Si -0.49 1.69 4.96; Si 1.24 3.67 -3.68; Co -2.33 -2.97 -3.78; Co 4.54 -1.99 -2.19; Si -0.23 -2.90 -4.62; O 2.46 4.88 0.16; O 1.01 -5.02 2.36; Co -3.29 -4.31 -1.77; Co 3.32 -0.76 -4.59; Co 3.17 -4.25 -2.26; Si -4.41 1.67 3.34; O -4.09 3.94 1.06; O -4.07 0.33 4.16; Si -0.37 -3.29 4.84; Co -1.07 3.63 -4.64; O 3.59 -2.08 4.35; Co 1.10 0.21 -5.91; Co -4.88 2.82 -2.19; Si 1.84 5.58 1.53; O 2.70 -5.44 0.49; Si 4.15 -3.14 3.26; Co -3.38 4.77 -1.91; Si -3.27 3.68 -3.83; O 0.79 1.89 5.91; O -1.92 1.90 5.70; O 2.67 -0.07 5.76; O -0.75 -4.73 4.20; Si 1.25 -5.02 -3.76; Si -4.84 4.22 -0.38; O -1.74 -2.78 5.54; Si -0.20 -5.77 3.10; Si 4.00 -0.73 5.15; O -1.33 -6.14 2.02; Si -4.63 1.53 -4.46; Si 1.97 -2.06 -5.96; Si 1.95 2.31 -5.92; Si 4.15 -2.96 -4.35; O 0.72 6.63 1.02; O -0.71 5.33 4.09; Si -2.40 -2.08 -5.97; Co -3.31 0.22 -5.90; Co 3.29 3.62 -4.70; Si 4.15 -5.37 -0.32; Si -2.39 2.35 -5.95; Si 2.00 -6.32 -1.75; Si -1.03 0.13 -6.77; Co -0.12 -6.36 -2.60; O 0.81 -3.48 5.94; Si -2.24 -6.37 -1.62; Si 1.83 0.95 6.70; Co -1.12 -5.15 -4.68; Co -0.17 -2.02 -6.85; O -4.98 2.85 4.30; Co -0.15 6.73 -2.49; Si 0.05 7.22 -0.34; Co 2.06 5.81 -3.81; O -1.63 7.06 0.14; Co -0.16 2.40 -6.84; O -3.67 -1.10 6.29; Co -2.28 5.88 -3.82; Co 1.12 -4.22 -5.94; Si -2.35 6.83 -1.58; Si 2.18 6.82 -1.85; Si -2.60 -6.81 1.31; Si -0.18 5.86 -4.64; Si 3.33 0.14 -6.72; Si -2.48 -2.06 6.78; O 4.48 -4.55 3.96; Co 1.11 4.53 -5.93; O -2.21 -7.34 -0.20; O 5.05 -5.69 1.03; Co 3.32 -5.19 -4.68; O 1.01 0.01 7.72; O -1.35 -1.24 7.57; O -4.07 5.32 3.97; Si -2.48 2.93 6.81; Co -3.32 -4.19 -5.91; O 2.80 4.84 5.72; Si -4.64 4.24 5.04; O 0.31 -7.13 3.80; Si -1.02 -4.27 -6.80; Co 4.25 -6.47 -2.39; O -3.48 4.02 6.14; O -3.22 7.12 2.27; O 2.86 2.02 7.35; Co -3.26 4.56 -5.97; O 2.61 -5.41 5.59; Si -1.02 4.52 -6.81; Si 1.88 -4.46 6.66; Si 1.15 -0.69 -8.14; Co 4.23 -2.00 -6.81; Si -0.42 6.69 4.90; O -1.18 3.67 7.36; Si 5.51 -5.13 -3.81; Co 2.06 1.46 -8.07; Co 2.06 -7.33 -3.82; Co -4.46 6.81 -2.53; Co -2.32 1.45 -8.07; Co -4.52 2.38 -6.85; Si -0.20 -0.65 8.52; Si 4.00 -5.80 4.86; Si -2.53 8.10 1.18; Co -2.36 -7.35 -3.71; Si -4.46 6.67 3.19; Si -0.20 -7.29 -4.66; Co 1.19 -8.44 -1.63; O 0.88 -8.64 0.24; Si -4.56 5.84 -4.58; Si 3.34 -4.29 -6.80; O -0.01 7.87 3.87; O 2.98 -3.57 7.45; Si -3.22 -0.70 -8.17; Co 2.06 -2.95 -8.09; O 0.81 6.55 5.92; O -3.34 2.15 7.94; O -5.78 6.38 2.29; Co -2.37 -2.96 -8.09; O 3.74 -7.09 3.93; O -3.19 -3.18 7.74; Si 1.17 8.05 -3.83; Si -0.94 -8.61 -2.43; Si 1.97 -6.45 -6.02; Si 1.90 5.70 6.76; Co -1.11 -0.72 -8.98; Si 1.16 3.70 -8.22; Si -0.21 1.52 -9.00; Si -2.40 -6.47 -6.00; O 1.18 4.74 7.80; Si 2.00 6.68 -6.02; O -1.79 7.07 5.68; O 3.02 -8.56 1.89; Si -2.38 6.71 -6.03; Co -1.04 8.01 -4.69; Co -0.17 -6.41 -6.87; Si -0.09 4.02 8.51; Si -0.23 -2.92 -9.01; O 1.09 -5.42 7.70; Si -3.17 8.09 -3.83; Si 3.34 -8.61 -2.32; Co 3.30 -0.72 -8.93; Si -3.20 3.70 -8.20; O -0.91 0.39 9.52; Si -0.16 -8.23 4.90; O 0.49 -1.87 9.41; Si 4.21 -7.30 -4.62; O -1.51 -5.89 7.44; Co -0.12 6.74 -6.89; O -1.55 -7.73 5.56; Si 3.92 2.14 8.55; Si 1.15 -5.08 -8.24; Si 4.17 -8.33 2.99; O 0.45 2.79 9.37; Si -5.40 4.52 -6.81; Co -1.06 3.66 -9.08; Si -2.44 -6.95 6.65; O 5.14 -6.11 5.94; O 5.57 -8.00 2.23; Si 4.18 -3.37 8.51; O -0.65 -4.13 9.18; Si -0.33 -5.56 8.46; O -4.82 7.87 4.21; Si -4.58 1.51 -8.97; Si -3.23 -5.10 -8.21; O 3.67 0.83 9.47; Co 2.05 5.81 -8.16; Co 1.13 0.18 -10.19; Co -2.29 5.83 -8.16; Co 4.24 -6.40 -6.88; Si 4.15 -2.88 -8.99; O 1.00 -8.37 6.02; Co -1.07 -5.09 -8.99; Co 5.49 -8.73 -1.55; O 2.88 6.75 7.54; Co 1.13 -8.61 -5.99; O 3.86 -2.23 9.64; Co -4.51 6.73 -6.89; Co -3.22 0.20 -10.22; Si 2.01 -1.96 -10.34; O 3.74 3.50 9.44; Co -5.45 8.00 -4.69; O -0.91 5.06 9.46; Si 2.00 2.25 -10.34; Si 0.23 -3.31 10.30; Si -2.41 8.10 6.77; Si -0.17 5.90 -9.08; Si -2.37 -2.11 -10.45; Co 3.27 -5.14 -9.08; Si -2.36 2.31 -10.50; Si -1.01 -8.67 -6.84; Co -0.15 -1.88 -10.98; Si -0.58 0.73 11.11; Co 2.06 -7.33 -8.15; Co -5.45 3.68 -9.02; Co -2.32 -7.33 -8.14; O -3.32 7.28 7.84; Co 1.22 -4.14 -10.41; Co 1.19 4.54 -10.40; Co -0.15 2.42 -11.17; O 4.15 -4.58 9.66; Si 3.38 -8.65 -6.83; Co -3.36 -4.21 -10.24; Si 1.18 8.07 -8.23; Si -0.21 -7.27 -9.03; O -1.21 8.88 7.49; Co -3.21 4.57 -10.26; O -0.17 -6.68 9.62; Si -4.58 5.88 -9.06; Si 3.87 0.72 11.12; Co 5.51 -8.61 -5.96; Si -3.21 8.06 -8.24; Co 4.21 -1.89 -11.05; O 0.39 7.59 9.28; Si -4.73 7.11 8.58; Si 3.76 -3.49 11.01; Co -4.54 2.43 -11.01; Co -1.05 8.04 -9.06; Si -0.55 5.17 11.06; O -4.54 5.97 9.76; Si 4.19 -7.24 -9.08; Si 0.07 8.95 8.51; Si -2.38 -6.37 -10.42; Si 2.01 -6.45 -10.46; O 5.71 -8.01 7.68; Si 1.97 6.71 -10.42; Co -0.13 -6.22 -11.06; Si -2.37 6.71 -10.53; Si -5.22 4.69 10.66; O 4.02 -7.42 9.65; Co -5.46 8.02 -9.11; Co 4.70 -5.94 10.99; Co 0.29 7.39 11.16; Si -0.56 -7.92 10.80; Co 1.11 -8.58 -10.33; O -5.00 8.40 9.56; Co -4.10 7.33 11.16; Si 3.74 -8.08 11.19; Co 5.59 -8.51 -10.33"}, "notes_on_the_results": {"doubts": ["r²SCAN gives CoSi moments here that are probably that functional's error, and which have moved its values at such interfaces by up to about 30%. So the other methods are the better guide.", "In r²SCAN, in the perfect crystal, the final single point has forces of up to 0.46 eV/Å, so the form may lie somewhat lower.", "In r²SCAN, PBEsol and RPBE, at the interface, the cell without the guest is magnetic, which may be an artefact."]}, "run_times": ["relaxations with the learned potential PET-MAD, which propose the guest's sites, 4 runs (128 to 281 atoms): 367 to 1,782 s each on 16 vCPUs (AMD EPYC, Intel Xeon).", "r²SCAN relaxation, 7 runs (128 to 129 atoms): 208 to 440 s each on 8 vCPUs (AMD EPYC, Intel Xeon).", "r²SCAN single point, with a search for lower electronic states, in the DFT code (128 atoms): 631 s on 16 vCPUs (Intel Xeon).", "r²SCAN single point, with a search for lower electronic states, in the DFT code (129 atoms): 66 s on one H100.", "PBEsol stresses of the perfect crystal, for its lattice, in the DFT code (8 atoms): 11 s on 16 vCPUs (AMD EPYC).", "PBEsol single point, with a search for lower electronic states, in the DFT code (129 atoms): 30 s on one H100.", "PBEsol single point, with a search for lower electronic states, in the DFT code, 6 runs (128 to 282 atoms): 33 to 101 s each on one H200.", "RPBE stresses of the perfect crystal, for its lattice, in the DFT code (8 atoms): 11 s on 16 vCPUs (AMD EPYC).", "RPBE single point, with a search for lower electronic states, in the DFT code (129 atoms): 34 s on one H100.", "RPBE single point, with a search for lower electronic states, in the DFT code, 6 runs (128 to 282 atoms): 27 to 129 s each on one H200.", "r²SCAN relaxation, 12 runs (281 to 282 atoms): 451 to 1,376 s each on 16 vCPUs (AMD EPYC, Intel Xeon).", "r²SCAN single point, with a search for lower electronic states, in the DFT code, in which at least one calculation stopped for want of memory (281 atoms): 6,372 s on 32 vCPUs (AMD EPYC).", "r²SCAN single point, with a search for lower electronic states, in the DFT code, 18 runs (281 to 282 atoms): 64 to 1,085 s each on one H200.", "r²SCAN relaxation, 17 runs (281 to 282 atoms): 39 to 129 s each on one H200."]}